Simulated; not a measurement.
{"step": "Si–H → bare Si + H in a nearby bond", "site": "a dangling bond on Si, backed by three Si", "place": "0.7 Å into the Si from interface 2, Si(001) under SiO₂", "stack": "SiO₂ on Si(001)", "series": ["H that leaves one passivated site, to end in a nearby bond (at H137, a dangling bond on Si, backed by three Si) in a stack of SiO₂ on Si(001), by the charge", "the step X–H → bare X + H in a nearby bond (X is the site's own atom), at the dangling bonds in a stack of SiO₂ on Si(001)"], "model": "The clean cell has 258 atoms and is 12.2 × 12.2 Å in the plane. It repeats 18 Å of Si and 12 Å of amorphous SiO₂, with no vacuum. In the plane the Si has r²SCAN's lattice constant (a = 5.444 Å). The film is one small, fully bonded network of about 2.3 g/cm³, which stands in for the glass. The channel's atoms with one, two and three bonds to O number 2, 6 and 2 at interface 1, and 4, 5 and 2 at interface 2. The cell is one of 48 networks that were annealed by switching bonds under a model of springs, with six H atoms on chosen sorts of site. The learned potential PET-MAD relaxed the lowest, and r²SCAN chose among eight for a low energy, a clean gap, a small field in the channel and a usual density. The cell was aged until 47 anneals and pushes with PET-MAD proposed nothing that r²SCAN put 0.01 eV lower. r²SCAN then relaxed its atoms and its period. A real interface has many local structures, and this is only one.", "method": "Plane-wave PAW DFT in our DFT code, with waves that fade out about a cutoff of 510 eV and end at 561, the one k-point (¼, ¼, ¼) and 0.01 eV of Gaussian smearing. A model of springs sketched routes for this step, with its possible partners and the sides from which they meet. A learned potential followed those, and proposed 3 routes. The meta-GGA r²SCAN took a single point at each one's top, and relaxed the ends of each, with all atoms free in a fixed lattice. It ran a climbing-image nudged elastic band of five inner images on 1 of them. The screened hybrid HSE06 then relaxed that route's ends and band again. The values in the double range-separated hybrid HISS are single points on HSE06's structures. The values in the GGA RPBE are single points on r²SCAN's structures. The periodic images of each stage's fitted dipole are removed by this study's own model of layered dielectrics. Every functional's start, top and end were solved with a search for lower electronic states. This is one step at one site of one model, and another mechanism can be lower. The energies have no vibrations, tunnelling or temperature.", "known_errors": "Against 10 measured activation energies of H₂'s reaction with dangling bonds and of the H's loss, with zero-point terms, HSE06 was 0.35 eV off on average (16% of their size). That missed our marks, but beat predicting no change between like cases. The others' mean misses were: HISS 0.36 eV (17%), r²SCAN 0.39 eV (18%). At the Si and Ge of a channel, its barriers counted from H₂ in the gas were on average 0.33 eV too low (21%), and its energies to free an H atom 0.48 eV too high (18%). Some of the measured barriers count from H₂ dissolved in the oxide, which could move that first error by 0.1 eV (6%) either way. Those are all in Si, SiGe, SiC or SiO₂, and no other material's, passivant's or step's energy was checked. In 162 cases drawn at random, a wider search from another seed found a top over 0.1 eV lower in r²SCAN for 11, by up to 1.05 eV (65% of its barrier). In 124 cases, VASP's r²SCAN barrier on the same structures differed by 0.01 eV on average (0.9%).", "notes": ["In r²SCAN another route's end, with the products placed otherwise, lies 0.28 eV under this one's, so the barrier from there is that much higher."], "conventions": "The reaction energy is the end's less the start's. Each is this route's own local minimum, with the reactants or the products side by side, and their lowest form can lie well under it. Atoms keep their numbers in the clean stack, but for added ones and the site's own H, which follow those, and z runs across the layers. Each near atom is given in one periodic image, so a bond may cross the cell's edge. An IAO charge is an atom's charge in our DFT code's intrinsic atomic orbitals.", "bonds_in_HSE06": {"broken": ["Si1–H259", "Si10–Si11"], "formed": ["Si10–H259", "Si11–H259"]}, "barrier_eV": {"HSE06": 2.33, "HISS": 2.58, "r²SCAN": 2.24, "RPBE": 2.1}, "reverse_barrier_eV": {"HSE06": 0.31, "HISS": 0.38, "r²SCAN": 0.29, "RPBE": 0.25}, "reaction_energy_eV": {"HSE06": 2.01, "HISS": 2.2, "r²SCAN": 1.95, "RPBE": 1.85}, "agreement_of_the_functionals": {"spread_of_the_barrier": "0.48 eV, or 21% of HSE06's barrier", "all_give_the_reaction_energy_one_sign": true}, "paths": {"HSE06": {"distance_along_it_angstrom": [0.0, 0.58, 1.23, 1.81, 2.44, 2.89, 3.37], "uncorrected_energy_eV": [0.0, 0.11, 0.68, 1.57, 2.33, 2.11, 2.01], "lengths_angstrom": {"Si1–H259": [1.48, 1.48, 1.49, 1.55, 2.06, 2.47, 2.75], "Si10–Si11": [2.29, 2.29, 2.31, 2.33, 2.53, 2.78, 2.96], "Si10–H259": [3.81, 3.35, 2.74, 2.32, 1.79, 1.56, 1.53], "Si11–H259": [3.17, 2.94, 2.4, 1.88, 1.59, 1.61, 1.63]}}, "r²SCAN": {"distance_along_it_angstrom": [0.0, 0.65, 1.28, 1.84, 2.58, 3.04, 3.51], "uncorrected_energy_eV": [0.0, 0.2, 0.56, 1.38, 2.24, 2.04, 1.95], "lengths_angstrom": {"Si1–H259": [1.48, 1.48, 1.49, 1.54, 2.11, 2.51, 2.78], "Si10–Si11": [2.29, 2.3, 2.3, 2.33, 2.54, 2.8, 2.97], "Si10–H259": [3.81, 3.2, 2.81, 2.39, 1.76, 1.56, 1.53], "Si11–H259": [3.17, 2.78, 2.48, 1.96, 1.59, 1.6, 1.63]}}}, "hydrogen's_vibrations_in_r²SCAN": {"moving_atoms_with_all_others_held": ["H259"], "harmonic_modes_per_cm": {"start": [575, 619, 2180], "top": ["577i", 731, 1717], "end": [659, 935, 2121]}, "zero_point_energy_to_add_eV": {"barrier": {"H": -0.057, "D": -0.041}, "reverse_barrier": {"H": -0.079, "D": -0.056}, "reaction_energy": {"H": 0.021, "D": 0.015}}}, "rates": {"about": "Estimates as (kT/h) exp(−barrier/kT), with any zero-point term above, and with no entropy or tunnelling. They are for atoms that already lie as at that end, so the supply of a reactant isn't in them. A barrier under 0.15 eV has none, nor has a path with no top between its ends, or an end that is held or that lies over a dip. The isotope ratio is from the harmonic partition functions of the modes above. An error of 0.1 eV is a factor of 18 at 125 °C, and of 6 at 400 °C.", "forward at 125 °C": {"log10_per_second": {"HSE06": -15.9, "HISS": -19.0, "r²SCAN": -14.7, "RPBE": -12.9}, "spread_in_decades": 6.1, "rate_over_that_with_D_for_every_moving_H": 1.9}, "forward at 400 °C": {"log10_per_second": {"HSE06": -3.9, "HISS": -5.7, "r²SCAN": -3.2, "RPBE": -2.1}, "spread_in_decades": 3.6, "rate_over_that_with_D_for_every_moving_H": 1.6}, "reverse at 125 °C": {"log10_per_second": {"HSE06": 10.0, "HISS": 9.1, "r²SCAN": 10.2, "RPBE": 10.8}, "spread_in_decades": 1.7, "rate_over_that_with_D_for_every_moving_H": 2.1}, "reverse at 400 °C": {"log10_per_second": {"HSE06": 11.4, "HISS": 10.9, "r²SCAN": 11.6, "RPBE": 11.9}, "spread_in_decades": 1.0, "rate_over_that_with_D_for_every_moving_H": 1.7}}, "electrons_in_HSE06": {"gap of Si, eV": 1.13, "start": {"iao_charges": {"H259": -0.06, "Si1": 0.08, "Si10": 1.07, "Si11": -0.12}}, "top": {"iao_charges": {"H259": 0.03, "Si1": -0.26, "Si10": 1.1, "Si11": 0.09}, "localised orbitals over the valence edge of Si": [{"eV": -0.08, "spin": "both", "filling": 1.0, "largest_shares": {"Si1": 0.33, "Si13": 0.07, "H259": 0.07, "Si9": 0.06}}]}, "end": {"iao_charges": {"H259": -0.16, "Si1": -0.26, "Si10": 1.25, "Si11": 0.19}, "localised orbitals over the valence edge of Si": [{"eV": -0.14, "spin": "both", "filling": 1.0, "largest_shares": {"Si1": 0.38, "Si9": 0.08}}]}}, "ends_in_HSE06": {"start": [{"atom": "H259", "bonds_angstrom": {"Si1": 1.484}}, {"atom": "Si1", "bonds_angstrom": {"H259": 1.484, "Si11": 2.33, "Si13": 2.356, "Si9": 2.431}, "bond_angles_degrees": [102.0, 105.0, 110.5, 111.2, 112.0, 115.4]}, {"atom": "Si10", "bonds_angstrom": {"O184": 1.661, "O210": 1.675, "Si11": 2.289, "Si20": 2.325}, "bond_angles_degrees": [102.2, 107.8, 109.0, 109.2, 112.6, 115.6]}, {"atom": "Si11", "bonds_angstrom": {"Si10": 2.289, "Si1": 2.33, "Si29": 2.343, "Si22": 2.363}, "bond_angles_degrees": [98.0, 100.8, 109.2, 109.8, 109.8, 128.6]}], "end": [{"atom": "H259", "bonds_angstrom": {"Si10": 1.526, "Si11": 1.628}, "bond_angles_degrees": [139.4]}, {"atom": "Si1", "bonds_angstrom": {"Si11": 2.31, "Si13": 2.385, "Si9": 2.443}, "bond_angles_degrees": [86.5, 96.8, 105.0]}, {"atom": "Si10", "bonds_angstrom": {"H259": 1.526, "O184": 1.633, "O210": 1.648, "Si20": 2.299}, "bond_angles_degrees": [95.9, 97.9, 106.3, 112.8, 121.5, 122.4]}, {"atom": "Si11", "bonds_angstrom": {"H259": 1.628, "Si1": 2.31, "Si29": 2.329, "Si22": 2.388}, "bond_angles_degrees": [86.8, 90.2, 110.1, 110.3, 116.6, 136.1]}]}, "near_atoms_in_HSE06_angstrom": {"start": {"H259": [0.17, -1.82, -1.19], "Si11": [-0.03, -0.09, 1.46], "Si10": [-0.41, 1.72, 0.11], "Si1": [-0.23, -2.05, 0.22], "O184": [-1.58, 1.33, -1.01], "O210": [1.0, 2.36, -0.52], "O190": [1.74, 0.1, -2.79], "Si22": [1.81, 0.68, 2.72], "Si29": [-1.89, -0.41, 2.86], "Si9": [-2.57, -2.67, 0.38], "Si144": [-3.1, 1.06, -1.55], "O178": [3.51, -0.92, -1.09], "Si13": [1.16, -3.53, 1.42], "Si2": [2.5, 2.99, -0.13], "Si20": [-1.22, 3.47, 1.4], "Si173": [2.82, -1.1, -2.55], "Si14": [3.56, 1.38, 1.29], "O218": [0.03, 2.03, -3.73], "O227": [2.09, -2.55, -2.73], "O135": [-1.7, 4.15, -0.04], "O188": [-3.28, -3.28, -0.98], "Si39": [-1.26, -2.29, 4.15], "Si34": [2.4, -1.05, 4.18], "Si30": [-0.55, -4.19, 2.92], "O234": [1.62, -4.88, -1.45], "Si171": [1.9, -4.17, -2.88], "Si19": [-2.48, -4.56, 1.69]}, "top, those over 0.1 Å from the start": {"H259": [0.0, 0.0, 0.0], "Si11": [-0.02, -0.28, 1.57], "Si1": [-0.12, -2.06, -0.04], "Si9": [-2.47, -2.65, 0.36]}, "end, those over 0.1 Å from the start": {"H259": [0.14, 0.61, 0.35], "Si11": [0.02, -0.46, 1.57], "Si10": [-0.44, 1.96, -0.06], "Si1": [-0.14, -2.1, -0.06], "O184": [-1.59, 1.42, -1.07], "O210": [0.98, 2.58, -0.63], "Si9": [-2.47, -2.69, 0.37]}}, "run_times": ["r²SCAN relaxation in our DFT code (258 atoms): 66 s on 16 vCPUs (AMD EPYC).", "r²SCAN single point with a search for lower states in our DFT code, 4 runs (258 atoms): 119 to 279 s each on 16 vCPUs (AMD EPYC, AMD EPYC 9755, Intel Xeon).", "sketches of the reaction's routes from a model of springs: 4 s on 2 vCPUs (AMD EPYC).", "searches for saddles and their ends with a learned potential, and not DFT (258 atoms): 36 s on one shared H100.", "r²SCAN single point in our DFT code, 3 runs (258 atoms): 37 to 122 s each on 16 vCPUs (AMD EPYC, Intel Xeon).", "r²SCAN relaxation of a reaction's end in our DFT code, 6 runs (258 atoms): 72 to 169 s each on 16 vCPUs (AMD EPYC, Intel Xeon).", "r²SCAN elastic band in our DFT code (258 atoms): 635 s on 16 vCPUs (AMD EPYC).", "HSE06 relaxation in our DFT code (258 atoms): 20 s on one H100.", "HSE06 single point with a search for lower states in our DFT code (258 atoms): 34 s on one H200.", "HSE06 relaxation of a reaction's end in our DFT code, 2 runs (258 atoms): 210 to 574 s each on 16 vCPUs (AMD EPYC, Intel Xeon Platinum 8488C).", "HSE06 elastic band in our DFT code (258 atoms): 2,906 s on 32 vCPUs (Intel Xeon).", "HSE06 single point with a search for lower states in our DFT code, 3 runs (258 atoms): 521 to 1,339 s each on 32 vCPUs (AMD EPYC, Intel Xeon).", "HISS single point with a search for lower states in our DFT code, 3 runs (258 atoms): 1,022 to 1,567 s each on 32 vCPUs (AMD EPYC 9755, Intel Xeon).", "HISS single point with a search for lower states in our DFT code (258 atoms): 60 s on one H200.", "RPBE single point with a search for lower states in our DFT code, 4 runs (258 atoms): 65 to 111 s each on 16 vCPUs (AMD EPYC).", "r²SCAN displacements of hydrogen in our DFT code, 3 runs (258 atoms): 150 to 320 s each on 16 vCPUs (AMD EPYC, Intel Xeon)."]}